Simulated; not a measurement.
{"series": "Knocking Hf, kicked with any ligands of its own, off amorphous HfO₂, along the normal", "what_changes": "the face and its ending, and with them the slab", "about": "These values are gathered from the members' own records, and the series may have further members that aren't given here. A pair of members is compared in the methods that have both. The methods disagree on it if two put it in opposite orders, each by more than any stated margin, and it's otherwise too close to tell if one is within that margin. Signs are counted likewise. A percentage is null where the mean size is within the margin. Agreement between methods doesn't show that they're right.", "quantities": [{"quantity": "the least kick that takes it off, in eV", "methods_and_checks": ["Molecular dynamics in r²SCAN in VASP, on few k-points, with each threshold found to within 3%. Where surfaces are compared, each has one site, chosen for its few bonds to the host, and beside a foreign atom if any is. It needn't be the easiest site. A group's atoms all get the same velocity, and the threshold for a recoil of just one of them could be quite different. A sample was searched again in other functionals. Three thresholds in r²SCAN were checked against electron-beam damage. A threshold's largest part is the energy to free an atom, which was checked by 24 elements' cohesive energies, without zero-point or spin–orbit terms. In r²SCAN those are a mean of 0.36 eV (6%) off, and the differences between elements 0.51 eV (25%), of which 94% have the right sign. The three thresholds meet the marks that were set beforehand, and those differences miss theirs, of 20%. Neither check has a surface of this sort, so it's unchecked."], "members": [{"member": "a rearranged form of amorphous HfO₂ with F: HfF from atom 63, with 5 bonds to F and O", "note": "HfF₃O leaves.", "r²SCAN": 16.6}, {"member": "amorphous HfO₂ with 6.7 OH per nm²: Hf(OH) from atom 70, with 5 bonds to O", "note": "HfO(OH)₂ leaves. Its own record lists doubts.", "r²SCAN": 16.1}, {"member": "bare amorphous HfO₂: Hf from atom 83, with 5 bonds to O", "note": "HfO₂ leaves. After a weaker kick it comes back while moving fast sideways, and might then bounce off. Its own record lists doubts.", "r²SCAN": 19.0}]}, {"quantity": "the frozen removal energy, in eV", "methods_and_checks": ["In VASP, on few k-points. The energy to take the kicked atoms far away with every atom frozen, theirs and the slab's, as single points on the r²SCAN structure. The slab and the free atoms are each neutral, and each the lowest that a few starting spins led to. The other methods start from r²SCAN's electronic states, and only rVV10 has long-range dispersion. Nothing relaxes, so it's more than a desorption energy. It can't be measured."], "members": [{"member": "a rearranged form of amorphous HfO₂ with F: HfF from atom 63, with 5 bonds to F and O", "r²SCAN": 20.04, "r²SCAN+rVV10": 20.31, "PBEsol": 19.75, "RPBE": 17.78, "HSE06": 20.33}, {"member": "amorphous HfO₂ with 6.7 OH per nm²: Hf(OH) from atom 70, with 5 bonds to O", "note": "Its own record lists doubts.", "r²SCAN": 19.89, "r²SCAN+rVV10": 20.29, "PBEsol": 19.57, "RPBE": 17.47, "HSE06": 19.91}, {"member": "bare amorphous HfO₂: Hf from atom 83, with 5 bonds to O", "note": "Its own record lists doubts.", "r²SCAN": 23.36, "r²SCAN+rVV10": 23.67, "PBEsol": 23.52, "RPBE": 21.24, "HSE06": 23.29}], "agreement": {"margin": 0.1, "all methods": {"on_each_member's_sign": {"agree": 3, "disagree": 0}, "on_each_pair's_order": {"agree": 2, "disagree": 0, "too_close_to_tell": 1}}, "r²SCAN+rVV10 against r²SCAN": {"on_each_member's_sign": {"agree": 3, "disagree": 0}, "on_each_pair's_order": {"agree": 2, "disagree": 0, "too_close_to_tell": 1}, "mean_difference": 0.327, "mean_absolute_difference_as_percent_of_the_mean_size": 1.5, "mean_absolute_difference_in_changes_between_members_as_percent_of_their_mean_size": 3.7}, "PBEsol against r²SCAN": {"on_each_member's_sign": {"agree": 3, "disagree": 0}, "on_each_pair's_order": {"agree": 3, "disagree": 0}, "mean_difference": -0.15, "mean_absolute_difference_as_percent_of_the_mean_size": 1.2, "mean_absolute_difference_in_changes_between_members_as_percent_of_their_mean_size": 13.8}, "RPBE against r²SCAN": {"on_each_member's_sign": {"agree": 3, "disagree": 0}, "on_each_pair's_order": {"agree": 3, "disagree": 0}, "mean_difference": -2.27, "mean_absolute_difference_as_percent_of_the_mean_size": 10.7, "mean_absolute_difference_in_changes_between_members_as_percent_of_their_mean_size": 8.6}, "HSE06 against r²SCAN": {"on_each_member's_sign": {"agree": 3, "disagree": 0}, "on_each_pair's_order": {"agree": 3, "disagree": 0}, "mean_difference": 0.08, "mean_absolute_difference_as_percent_of_the_mean_size": 0.6, "mean_absolute_difference_in_changes_between_members_as_percent_of_their_mean_size": 10.4}}}]}